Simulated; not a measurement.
{"material": "Ni(111) on Li₂SiO₃(100) (lithium metasilicate structure)", "family": "metal films on oxides and halides", "design": {"metal": "Ni(111)", "substrate": "Li2SiO3(100)"}, "interface": "Ni(111) on Li₂SiO₃(100) (lithium metasilicate structure)", "metal_structure": "fcc", "model": "A clean film on a clean face, at 0 K. It is strained to a common cell with at least six of its atoms to a layer, and never to a smaller one or a multiple of that, even where the two lattices match, so it usually meets the face at many different sites. The work of adhesion is the work to part them, or twice the metal's surface energy if that is less. The contact angle follows from it by the Young–Dupré equation.", "method": "r²SCAN+rVV10 with PAW at 450 eV, in the DFT code. The learned potential PET-MAD searched for the face's reconstruction and the film's placing, and DFT relaxed the lowest that it found, with the ceramic's lower half held and the film's outer layers rigid. There is no dipole correction. Each material's crystal and surface energy, and an insulator's band edges, were calculated once beforehand, and aren't among this design's timed runs.", "check_against_measurements": {"summary": "The work of adhesion was compared with published wetting, mostly read at second hand (Harding 1970, Ogino 1973, Li 1992, Gladkikh 2015, and others). Nearly all is of liquid drops, whose works were divided by 0.78, the median ratio of the liquids' measured tensions to the calculated surface energies. On 46 pairs, changes were 0.73 J/m² off, against 0.84 for predicting none, but changes of substrate alone were no better than predicting none, and Fe, Co and Ni on silica came out about 1 J/m² too low. So the least change is supported only for a change of metal. A single contact angle, fitted to all pairs, does better, at 0.60. Pairs that reacted in the laboratory were left out, though some are allowed here, such as Ti on MgO. The angle was not scored, and the height and the barrier are unchecked. Three pairs that were found later, on Y₂O₃ and BaTiO₃, were missed by 0.4 to 0.6 J/m², and leave those figures nearly as they are. Only 16 of the listed crystals were compared, so the rest are unchecked, as are films of Sb, Bi and compounds.", "properties": {"work of adhesion": {"bar": "missed, with an error in a change of 0.73 J/m² where at most 0.45 was allowed, and 73% of signs right where 80% were needed", "least_change_taken_as_resolved": "0.8 J/m²"}}, "failed": {"a work of adhesion's change between two substrates": "an error in a change of 0.68 J/m², against a bar of 0.45 and 0.60 for predicting no change"}}, "warnings": ["The pair was screened for reactions by a potential with no spin, which can miss this metal's."], "work_of_adhesion_J_per_m2": 0.63, "work_to_part_J_per_m2": 0.63, "work_to_part_before_sides_relax_J_per_m2": 0.87, "work_to_part_by_PET_MAD_J_per_m2": 0.38, "given_back_as_sides_relax_J_per_m2": {"film": 0.2, "ceramic": 0.04}, "contact_angle_degrees": 138, "metal_surface_energy_J_per_m2": 2.47, "ceramic_surface_energy_mean_of_both_faces_J_per_m2": 0.81, "first_layer_above_highest_ceramic_atom_angstrom": 2.3, "first_layer_to_nearest_ceramic_atom": {"Ni–Li": {"least_angstrom": 2.5, "mean_angstrom": 2.8, "film_atoms": 15, "film_atoms_near_the_least": 11, "near_means_within_angstrom": 0.35}, "Ni–O": {"least_angstrom": 2.07, "mean_angstrom": 2.92, "film_atoms": 15, "film_atoms_near_the_least": 2, "near_means_within_angstrom": 0.35}, "Ni–Si": {"least_angstrom": 3.38, "mean_angstrom": 4.12, "film_atoms": 15, "film_atoms_near_the_least": 2, "near_means_within_angstrom": 0.35}}, "in_the_top_angstrom_of_a_cell_of_the_bare_face": "2 Li and 2 O", "area_angstrom2": 74.5, "film_principal_strains": [0.0228, -0.0668], "angle_as_laid_between_film_shortest_in_plane_bond_and_face_shortest_repeat_degrees": 8.2, "k_mesh": [4, 3, 1], "electron_barrier_with_HSE06_edges_eV": 3.58, "ceramic_HSE06_gap_on_its_mesh_eV": 7.23, "barrier_range_over_the_middle_atoms_eV": 0.26, "barrier_definition": "The bulk's HSE06 conduction edge, lined up on the electrostatic potential at the slab's middle atoms, less the slab's r²SCAN+rVV10 Fermi level. The range is the span of those atoms' line-ups. That span is between single sites of a thin, relaxed slab, and isn't the mean's error. In 173 test designs the innermost atoms alone moved the mean by at most about 0.25 eV.", "bulk_HSE06_and_r2SCAN_edges_seconds_on_16_CPUs": 12, "crystals": ["Li₂SiO₃ is indexed in Cmc21, with a = 9.319 Å, b = 5.339 Å, c = 4.650 Å, as DFT relaxed it. It started from the Crystallography Open Database's entry 1572506, which PET-MAD relaxed first."], "structure_relaxed_by_PET_MAD": {"cell_angstrom": [[-5.339, 4.65, 0.0], [-5.339, -9.301, 0.0], [0.0, 0.0, 27.082]], "elements": ["Li", "Li", "Li", "Li", "Li", "Li", "O", "O", "O", "O", "O", "O", "Si", "Si", "Si", "Si", "Si", "Si", "O", "O", "O", "O", "O", "O", "O", "O", "O", "O", "O", "O", "Li", "Li", "Li", "Li", "Li", "Li", "Li", "Li", "Li", "Li", "Li", "Li", "O", "O", "O", "O", "O", "O", "Si", "Si", "Si", "Si", "Si", "Si", "O", "O", "O", "O", "O", "O", "O", "O", "O", "O", "O", "O", "Li", "Li", "Li", "Li", "Li", "Li", "Ni", "Ni", "Ni", "Ni", "Ni", "Ni", "Ni", "Ni", "Ni", "Ni", "Ni", "Ni", "Ni", "Ni", "Ni", "Ni", "Ni", "Ni", "Ni", "Ni", "Ni", "Ni", "Ni", "Ni", "Ni", "Ni", "Ni", "Ni", "Ni", "Ni", "Ni", "Ni", "Ni", "Ni", "Ni", "Ni", "Ni", "Ni", "Ni", "Ni", "Ni", "Ni", "Ni", "Ni", "Ni", "Ni", "Ni", "Ni", "Ni", "Ni", "Ni", "Ni", "Ni", "Ni", "Ni", "Ni", "Ni", "Ni", "Ni", "Ni"], "positions_angstrom": [[-4.538, -6.996, 5.5], [-4.538, 2.305, 5.5], [-4.538, -2.346, 5.5], [-6.14, -4.671, 5.5], [-0.801, -0.02, 5.5], [-6.14, -0.02, 5.5], [-9.691, -4.212, 5.651], [-4.352, 0.438, 5.651], [-4.352, -4.212, 5.651], [-6.327, -1.887, 5.651], [-6.327, -6.538, 5.651], [-6.327, 2.763, 5.651], [-7.082, -2.292, 6.988], [-7.082, -6.943, 6.988], [-1.743, -2.292, 6.988], [-8.936, -4.618, 6.988], [-3.597, 0.033, 6.988], [-3.597, -4.618, 6.988], [-7.385, -3.95, 6.983], [-2.046, 0.701, 6.983], [-7.385, 0.701, 6.983], [-8.633, -1.625, 6.983], [-8.633, -6.275, 6.983], [-3.294, -1.625, 6.983], [-6.351, -1.914, 8.359], [-6.351, -6.565, 8.359], [-6.351, 2.736, 8.359], [-9.667, -4.24, 8.359], [-4.328, 0.411, 8.359], [-4.328, -4.24, 8.359], [-6.178, -4.645, 8.622], [-0.838, 0.006, 8.622], [-6.178, 0.006, 8.622], [-4.501, -6.97, 8.622], [-4.501, 2.331, 8.622], [-4.501, -2.32, 8.622], [-7.198, -2.32, 10.011], [-7.203, -6.984, 10.029], [-1.853, -2.29, 10.042], [-8.869, -4.653, 10.042], [-3.536, 0.024, 10.053], [-3.503, -4.638, 10.032], [-7.011, -4.236, 10.261], [-1.674, 0.379, 10.282], [-6.979, 0.432, 10.292], [-9.04, -1.908, 10.301], [-3.719, 2.729, 10.432], [-3.708, -1.888, 10.416], [-4.447, -6.95, 11.652], [-4.479, 2.366, 11.789], [-4.501, -2.302, 11.732], [-6.308, -4.628, 11.634], [-0.973, 0.054, 11.677], [-6.327, 0.046, 11.694], [-10.098, -3.95, 11.668], [-4.779, 0.718, 11.806], [-4.768, -3.949, 11.703], [-6.029, -1.612, 11.716], [-5.992, -6.276, 11.64], [-6.014, 3.051, 11.786], [-9.04, -1.925, 13.002], [-3.719, 2.802, 13.145], [-3.806, -1.91, 13.139], [-7.107, -4.247, 12.948], [-1.773, 0.544, 12.959], [-7.167, 0.468, 12.971], [-8.908, -4.55, 13.213], [-3.525, 0.018, 13.26], [-3.571, -4.716, 13.255], [-7.242, -2.361, 13.226], [-7.176, -6.865, 13.182], [-1.923, -2.335, 13.275], [-2.553, -3.728, 15.586], [-4.293, -2.149, 15.074], [-4.712, -4.656, 15.612], [-5.054, -7.121, 15.545], [-6.109, -0.632, 15.551], [-6.426, -3.087, 15.616], [-6.852, -5.578, 15.583], [-7.194, -8.084, 15.53], [-2.196, -1.244, 15.667], [-8.258, -1.553, 15.608], [-8.596, -3.999, 15.664], [-9.005, -6.527, 15.166], [-4.003, 0.297, 15.662], [-10.737, -4.945, 15.589], [-5.756, 1.856, 15.622], [-1.863, -2.548, 17.608], [-3.655, -1.011, 17.568], [-4.017, -3.426, 17.497], [-4.363, -5.948, 17.588], [-5.426, 0.555, 17.604], [-5.778, -1.903, 17.542], [-6.147, -4.407, 17.603], [-6.491, -6.886, 17.548], [-6.863, -9.34, 17.597], [-7.572, -0.363, 17.582], [-7.905, -2.839, 17.612], [-8.29, -5.362, 17.541], [-8.638, -7.763, 17.512], [-10.05, -3.774, 17.585], [-10.417, -6.249, 17.556], [-1.148, -1.368, 19.58], [-2.928, 0.182, 19.58], [-3.284, -2.298, 19.58], [-3.64, -4.778, 19.58], [-4.708, 1.732, 19.58], [-5.064, -0.748, 19.58], [-5.42, -3.228, 19.58], [-5.776, -5.708, 19.58], [-6.132, -8.188, 19.58], [-6.844, 0.802, 19.58], [-7.2, -1.678, 19.58], [-7.556, -4.158, 19.58], [-7.912, -6.638, 19.58], [-9.336, -2.608, 19.58], [-9.692, -5.088, 19.58], [-2.81, -3.641, 21.582], [-4.59, -2.091, 21.582], [-4.945, -4.572, 21.582], [-5.301, -7.052, 21.582], [-6.369, -0.541, 21.582], [-6.725, -3.021, 21.582], [-7.081, -5.502, 21.582], [-7.437, -7.982, 21.582], [-2.454, -1.161, 21.582], [-8.505, -1.471, 21.582], [-8.861, -3.951, 21.582], [-9.217, -6.432, 21.582], [-4.234, 0.389, 21.582], [-10.997, -4.882, 21.582], [-6.013, 1.939, 21.582]]}, "structure_relaxed_by_DFT": {"cell_angstrom": [[-5.339, 4.65, 0.0], [-5.339, -9.301, 0.0], [0.0, 0.0, 27.082]], "elements": ["Li", "Li", "Li", "Li", "Li", "Li", "O", "O", "O", "O", "O", "O", "Si", "Si", "Si", "Si", "Si", "Si", "O", "O", "O", "O", "O", "O", "O", "O", "O", "O", "O", "O", "Li", "Li", "Li", "Li", "Li", "Li", "Li", "Li", "Li", "Li", "Li", "Li", "O", "O", "O", "O", "O", "O", "Si", "Si", "Si", "Si", "Si", "Si", "O", "O", "O", "O", "O", "O", "O", "O", "O", "O", "O", "O", "Li", "Li", "Li", "Li", "Li", "Li", "Ni", "Ni", "Ni", "Ni", "Ni", "Ni", "Ni", "Ni", "Ni", "Ni", "Ni", "Ni", "Ni", "Ni", "Ni", "Ni", "Ni", "Ni", "Ni", "Ni", "Ni", "Ni", "Ni", "Ni", "Ni", "Ni", "Ni", "Ni", "Ni", "Ni", "Ni", "Ni", "Ni", "Ni", "Ni", "Ni", "Ni", "Ni", "Ni", "Ni", "Ni", "Ni", "Ni", "Ni", "Ni", "Ni", "Ni", "Ni", "Ni", "Ni", "Ni", "Ni", "Ni", "Ni", "Ni", "Ni", "Ni", "Ni", "Ni", "Ni"], "positions_angstrom": [[-4.538, -6.996, 5.5], [-4.538, 2.305, 5.5], [-4.538, -2.346, 5.5], [-6.14, -4.671, 5.5], [-0.801, -0.02, 5.5], [-6.14, -0.02, 5.5], [-9.691, -4.212, 5.651], [-4.352, 0.438, 5.651], [-4.352, -4.212, 5.651], [-6.327, -1.887, 5.651], [-6.327, -6.538, 5.651], [-6.327, 2.763, 5.651], [-7.082, -2.292, 6.988], [-7.082, -6.943, 6.988], [-1.743, -2.292, 6.988], [-8.936, -4.618, 6.988], [-3.597, 0.033, 6.988], [-3.597, -4.618, 6.988], [-7.385, -3.95, 6.983], [-2.046, 0.701, 6.983], [-7.385, 0.701, 6.983], [-8.633, -1.625, 6.983], [-8.633, -6.275, 6.983], [-3.294, -1.625, 6.983], [-6.351, -1.914, 8.359], [-6.351, -6.565, 8.359], [-6.351, 2.736, 8.359], [-9.667, -4.24, 8.359], [-4.328, 0.411, 8.359], [-4.328, -4.24, 8.359], [-6.178, -4.645, 8.622], [-0.838, 0.006, 8.622], [-6.178, 0.006, 8.622], [-4.501, -6.97, 8.622], [-4.501, 2.331, 8.622], [-4.501, -2.32, 8.622], [-7.199, -2.315, 10.013], [-7.207, -6.98, 10.022], [-1.854, -2.294, 10.038], [-8.87, -4.646, 10.04], [-3.538, 0.028, 10.054], [-3.507, -4.637, 10.032], [-7.009, -4.23, 10.249], [-1.676, 0.392, 10.272], [-6.985, 0.43, 10.282], [-9.044, -1.906, 10.285], [-3.726, 2.734, 10.391], [-3.711, -1.887, 10.382], [-4.449, -6.945, 11.641], [-4.482, 2.37, 11.751], [-4.495, -2.296, 11.708], [-6.305, -4.622, 11.624], [-0.974, 0.059, 11.665], [-6.323, 0.046, 11.682], [-10.098, -3.946, 11.653], [-4.775, 0.72, 11.767], [-4.764, -3.945, 11.682], [-6.027, -1.612, 11.693], [-5.994, -6.273, 11.622], [-6.02, 3.052, 11.747], [-9.034, -1.908, 12.981], [-3.719, 2.811, 13.094], [-3.789, -1.896, 13.098], [-7.11, -4.239, 12.933], [-1.774, 0.543, 12.951], [-7.154, 0.467, 12.966], [-8.913, -4.557, 13.188], [-3.537, 0.027, 13.237], [-3.577, -4.698, 13.219], [-7.238, -2.357, 13.191], [-7.187, -6.862, 13.143], [-1.917, -2.327, 13.241], [-2.597, -3.714, 15.6], [-4.344, -2.143, 15.076], [-4.748, -4.645, 15.624], [-5.098, -7.123, 15.56], [-6.158, -0.621, 15.54], [-6.478, -3.087, 15.619], [-6.89, -5.576, 15.59], [-7.234, -8.087, 15.514], [-2.244, -1.244, 15.683], [-8.308, -1.554, 15.618], [-8.636, -4.004, 15.668], [-9.042, -6.529, 15.163], [-4.04, 0.307, 15.671], [-10.776, -4.95, 15.605], [-5.799, 1.861, 15.645], [-1.868, -2.553, 17.633], [-3.652, -1.014, 17.592], [-4.017, -3.442, 17.527], [-4.364, -5.952, 17.608], [-5.428, 0.543, 17.624], [-5.779, -1.909, 17.536], [-6.148, -4.408, 17.626], [-6.496, -6.891, 17.558], [-6.861, -9.346, 17.62], [-7.572, -0.371, 17.604], [-7.912, -2.848, 17.629], [-8.287, -5.363, 17.57], [-8.642, -7.778, 17.53], [-10.052, -3.786, 17.603], [-10.418, -6.258, 17.579], [-1.118, -1.386, 19.614], [-2.898, 0.164, 19.614], [-3.254, -2.316, 19.614], [-3.61, -4.796, 19.614], [-4.678, 1.714, 19.614], [-5.034, -0.766, 19.614], [-5.39, -3.246, 19.614], [-5.746, -5.726, 19.614], [-6.102, -8.207, 19.614], [-6.814, 0.784, 19.614], [-7.169, -1.696, 19.614], [-7.525, -4.176, 19.614], [-7.881, -6.657, 19.614], [-9.305, -2.626, 19.614], [-9.661, -5.106, 19.614], [-2.779, -3.66, 21.615], [-4.559, -2.109, 21.615], [-4.915, -4.59, 21.615], [-5.271, -7.07, 21.615], [-6.339, -0.559, 21.615], [-6.695, -3.04, 21.615], [-7.051, -5.52, 21.615], [-7.407, -8.0, 21.615], [-2.423, -1.179, 21.615], [-8.475, -1.489, 21.615], [-8.831, -3.97, 21.615], [-9.187, -6.45, 21.615], [-4.203, 0.371, 21.615], [-10.966, -4.9, 21.615], [-5.983, 1.921, 21.615]]}, "run_times": ["search of a film's placings with PET-MAD (132 atoms): 108 s on 16 vCPUs (AMD EPYC).", "r²SCAN+rVV10 relaxation of a slab (132 atoms): 519 s on 60 vCPUs (AMD EPYC).", "r²SCAN+rVV10 relaxation of a slab, 4 runs (60 to 72 atoms): 59 to 1,333 s each on 16 vCPUs (AMD EPYC).", "r²SCAN+rVV10 levels of a slab (132 atoms): 120 s on 60 vCPUs (AMD EPYC)."]}